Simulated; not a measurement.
{"formula": "PaNS", "space_group": "P4/nmm", "property": "spin–orbit splittings at the band edges", "method": {"name": "r²SCAN with spin–orbit coupling", "program": "dft", "known_error": "In our tests on 11 semiconductors with no atom heavier than tellurium, r²SCAN's split-off energies were typically 5% under the measured ones (in Carrier and Wei, arXiv:cond-mat/0403409), while its gaps are usually too narrow, and its spin splittings have had only one test against measurement (Sakano et al., arXiv:1205.3005)."}, "notes": ["The bands, and so the gap, were made self-consistent with spin–orbit coupling, with no atom moved.", "The crystal has an inversion, which with time reversal keeps every level twofold, so no band's spins are split.", "The remaining notes are on the crystal's structure and ground state.", "Few compounds of Pa have been made, so a missing competing phase is likelier than usual.", "The ground state's two gaps alone don't show whether spin–orbit coupling has inverted the bands.", "With spin–orbit coupling a gap in r²SCAN is usually too narrow, unless the bands are inverted, so it needn't be nearer the real one than the gap without."], "caution": "Some of these results are doubtful; see the notes after them.", "structure": {"origin_choice": 2, "cell": {"a": 3.839, "c": 6.673}, "sites": [["Pa", "2c", 0.25, 0.25, 0.1854], ["N", "2a", 0.75, 0.25, 0], ["S", "2c", 0.25, 0.25, 0.6317]], "relaxed_in": "r²SCAN", "starting_structure": "a calculated one from the Open Quantum Materials Database"}, "values": {"r²SCAN_gap_without_the_coupling_eV": 0.24, "r²SCAN_gap_with_the_coupling_eV": 0.12, "valence_top_at": "Γ", "conduction_bottom_at": "Γ", "valence_spin_splitting_meV": 0, "valence_spin_splitting_coefficient_α_eV_Å": 0, "conduction_spin_splitting_meV": 0, "conduction_spin_splitting_coefficient_α_eV_Å": 0}, "ground_state": {"method": "r²SCAN", "program": "dft", "energy_above_hull_meV_per_atom": 0, "magnetic_order": "none"}, "notes_on_the_results": {"notes": ["In so narrow a gap the coupling may have inverted the bands, which this calculation doesn't check.", "Without the coupling, the valence edge at Γ has three levels within 606 meV. With it, the second pair of levels there lies 234 meV lower than the first, and the third 847 meV lower. The closest fit to one threefold level has a split-off energy of 458 meV. That doesn't count as a value, since levels so far apart may be unrelated, and fit by chance.", "Without the coupling, the conduction edge isn't a threefold level that lies clear of the other bands, so it gets no split-off energy.", "The remaining notes are on the crystal's structure and ground state.", "In r²SCAN, a gap as narrow as this crystal's is often half the real one, or less."]}, "run_times": {"this_property": ["r²SCAN+SOC single point with band energies (6 atoms, 150 k-points, with a search for the band edges over many further k-points): 4 s on 16 vCPUs (AMD EPYC)."]}}